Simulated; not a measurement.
{"film": "amorphous silicon oxycarbide with 9% C and no H", "gas": "H₂", "bond": "Si–O", "reaction": "Si–O + H₂ → Si–H + H–O", "method": "Plane-wave PAW DFT in VASP 6.6.1, at Γ, in fixed periodic cells with one molecule and no spin. The learned potential PET-MAD, with D3(BJ), proposed paths from each bond's roomiest sides, chose the bonds that DFT repeats, and chose the optimiser's steps. r²SCAN+rVV10 converged every minimum and saddle on its own forces at 400 eV, and relaxed down both sides of each saddle. Vibrations, and the energies that an outcome or a doubt quotes, are also at those settings. The other energies are single points at those structures, at 600 eV and with harder PAW datasets for most non-metals, in r²SCAN+rVV10, r²SCAN, rev-vdW-DF2 and PBE0-D3(BJ), of which the last three may prefer other structures. The top and the products were also tried as a triplet and with opposed spins, in r²SCAN+rVV10.", "cells": "The film is modelled by 5 periodic cells, with no surface, which were chosen from 12 for a low energy and a wide gap. Each was built from chosen groups, with no dangling bond, by Wooten, Winer and Weaire's bond switching on our own rough springs, at a chosen 2.3 g/cm³, so its chemistry is assumed, and a deposited film has more defects. The learned potential PET-MAD-S 1.6 then relaxed each, with or without a brief anneal, and kept whichever of 50 or more local disturbances lowered it, and r²SCAN+rVV10 relaxed it to zero stress. This record uses 3 of them, with their atoms relaxed again in VASP.", "atoms_in_a_cell": {"Si": 42, "C": 10, "O": 64}, "check_against_measurements": "These reactions missed our check against the literature, which is thin, and covers only H₂O and H₂ at Si–O, Ge–O, Si–Si and Si–N. With zero-point energies, r²SCAN+rVV10's lowest energies of reaction were 0.5 to 1.6 eV under four measured enthalpies, in silica, a sodium silicate and amorphous silicon, with one sign right. That mean error of 1.1 eV, or 530% of their size, misses both our first mark of 35% and the looser 0.3 eV that replaced it. Looking afterwards, we found each measured value between our lowest and typical ones, so these quickly made cells' most strained bonds are probably weaker than those that such measurements see. Only two of three measured orders were right, as H₂ came out harder to free from silicon than from its nitride. Two barriers met their mark of 25% on average, which says little: H₂'s release from silicon was 36% too high, and SiO₂'s typical barrier for H₂O matched a value that a model only extrapolates from the growth of cracks.", "known_errors": "In 14 such reactions of small molecules, all four functionals put the top too low against CCSD(T), by 0.16 to 0.23 eV on average (12 to 18%). So their agreement doesn't bound the error, and a rate may be 10³ to 10⁴ times too high at 25 °C, though tunnelling would raise the true one. Their energies of reaction were 0.03 to 0.05 eV off (4 to 8%). At 26 bonds in films, none of them a sulphide or selenide, our second DFT code agreed in r²SCAN+rVV10 to about 0.01 eV (1 to 2%). So did a 2×2×2 mesh, but for In₂O₃ and silicon's Si–Si, where it was 0.05 to 0.08 eV higher (3 to 13%). The search can miss the molecule's lowest pose near a bond, which leaves a barrier too low. The rest is by the learned potential. In a cell twice as wide, tops moved by 0.05 eV on average (3%) and products by 0.08 eV (13%), mostly down. The choice of random bonds leaves a typical value unsure by about 0.2 eV (11% of a top, and 27% of an energy of reaction), and a lowest value depends on these cells' few most strained bonds. In eight cases of silicon's compounds with no metal, a search with twice the effort moved no lowest or median top or energy of reaction by over 0.07 eV (7% of their mean size).", "definitions": "The molecule H–Y splits across one of the film's bonds M–X, to give M–Y and X–H. Here M is Si, X is O, and Y is the molecule's other H. Energies over the free gas include the strain of making room in a cell of fixed volume, which a surface would spare, and which can outweigh the bonds' own energies in a dense film or for a large molecule. The molecule reacts alone, inside the film. A second molecule, a surface, a charge or a radical can lower the barrier greatly. Other reactions, as where H goes to an atom that isn't bonded to M, weren't searched, and may be easier or end lower. These products too may lie lower once they have moved further apart. The top is the path's highest saddle, and the barrier counts from the lowest minimum found before it, which is usually the intact molecule near the bond or bound to M. Its way through the film to that minimum isn't included, and may be the slower step. The potential also proposed other forms of the molecule and of the products near the path's two ends, and the ways between those and the path weren't followed. The energy of reaction is that of the products' lowest form found. Where the film relaxed lower once the gas was taken away, energies count from that. Rates are for one bond, by harmonic transition-state theory, with no tunnelling or back reaction. Only the molecule, M, X and X's own H vibrate, none more softly than 60 cm⁻¹. A prefactor goes with the barrier as given, and so holds the zero-point term. The rate at 1 bar is the rate once there times the chance that a molecule is there, in equilibrium with an ideal gas, and free energies have each gas at 1 bar. The film needn't last at these temperatures.", "search": "The cells have 384 such bonds. The potential searched 24 at random, and 24 more whose tops or products were their cell's lowest in a quicker look at the rest. At the random ones it found a saddle at 21, other bonds reacting too or instead at 2 and products that didn't last at 1. Those counts aren't DFT's.", "summary_eV": {"the lowest top over the free gas": {"r²SCAN+rVV10": 1.45, "r²SCAN": 1.54, "rev-vdW-DF2": 1.49, "PBE0-D3(BJ)": 1.38}, "the barrier at the bond with the lowest top": {"r²SCAN+rVV10": 1.57, "r²SCAN": 1.58, "rev-vdW-DF2": 1.63, "PBE0-D3(BJ)": 1.53}, "the lowest energy of reaction": {"r²SCAN+rVV10": -0.44, "r²SCAN": -0.37, "rev-vdW-DF2": -0.16, "PBE0-D3(BJ)": -0.67}, "a typical top over the free gas": {"r²SCAN+rVV10": 2.48, "r²SCAN": 2.58, "rev-vdW-DF2": 2.45, "PBE0-D3(BJ)": 2.42, "note": "It's over 3 bonds. M and X stay bonded at 2 of them."}, "a typical barrier": {"r²SCAN+rVV10": 2.41, "r²SCAN": 2.4, "rev-vdW-DF2": 2.33, "PBE0-D3(BJ)": 2.36, "note": "It's over 3 bonds. M and X stay bonded at 2 of them."}, "a typical energy of reaction": {"r²SCAN+rVV10": 1.59, "r²SCAN": 1.68, "rev-vdW-DF2": 1.57, "PBE0-D3(BJ)": 1.46, "note": "It's over 3 bonds. M and X stay bonded at 2 of them."}}, "methods_agree_on": {"the sign of the lowest energy of reaction": true, "the sign of a typical energy of reaction": true, "the order of the bonds' tops": true, "the order of their energies of reaction": true}, "bonds": [{"cell": 1, "atoms_M_and_X": [1, 71], "chosen_for": "low products", "outcome": "The path has one saddle.", "over_the_free_gas_and_the_bare_film_eV": {"before the top": {"r²SCAN+rVV10": -0.12, "r²SCAN": -0.04, "rev-vdW-DF2": -0.14, "PBE0-D3(BJ)": -0.15}, "top": {"r²SCAN+rVV10": 1.45, "r²SCAN": 1.54, "rev-vdW-DF2": 1.49, "PBE0-D3(BJ)": 1.38}, "products": {"r²SCAN+rVV10": -0.44, "r²SCAN": -0.37, "rev-vdW-DF2": -0.16, "PBE0-D3(BJ)": -0.67}}, "barrier_eV": {"r²SCAN+rVV10": 1.57, "r²SCAN": 1.58, "rev-vdW-DF2": 1.63, "PBE0-D3(BJ)": 1.53}, "r²SCAN+rVV10": {"zero-point_energies_to_add_eV": {"before the top": 0.03, "top": 0.1, "products": 0.25}, "top's_imaginary_wavenumber_with_the_rest_of_the_film_held_per_cm": 1035, "bare_film": {"M's_neighbours_Å": "O 1.64, O 1.64, O 1.68, C 1.89", "X's_neighbours_Å": "Si 1.68, Si 1.70", "angles_at_X_from_M_degrees": [125], "distances_Å": {"M–X": 1.68}, "Bader_charges": {"M": 3.14, "X": -1.61}, "gap_at_Γ_eV": {"r²SCAN+rVV10": 5.45, "PBE0-D3(BJ)": 7.16}}, "before the top": {"distances_Å": {"M–X": 1.68, "M–Y": 3.93, "Y–H": 0.75, "X–H": 2.89}, "Bader_charges": {"M": 3.14, "X": -1.62, "Y": 0.0, "H": 0.0}, "Y's_neighbours_Å": "H 0.75", "gap_at_Γ_eV": {"r²SCAN+rVV10": 5.49, "PBE0-D3(BJ)": 7.2}}, "top": {"distances_Å": {"M–X": 1.98, "M–Y": 1.7, "Y–H": 0.96, "X–H": 1.27}, "Bader_charges": {"M": 3.06, "X": -1.52, "Y": -0.48, "H": 0.43}, "gap_at_Γ_eV": {"r²SCAN+rVV10": 5.64, "PBE0-D3(BJ)": 7.31}}, "products": {"distances_Å": {"M–X": 3.46, "M–Y": 1.46, "Y–H": 1.97, "X–H": 0.96}, "Bader_charges": {"M": 3.0, "X": -1.45, "Y": -0.65, "H": 0.64}, "Y's_neighbours_Å": "Si 1.46", "gap_at_Γ_eV": {"r²SCAN+rVV10": 5.7, "PBE0-D3(BJ)": 7.42}}, "atoms_about_M_at_the_top_Å": "Si(M) 0.00 0.00 0.00; O 0.35 -1.28 0.97; O -1.59 -0.29 -0.34; H(Y) 0.26 -0.56 -1.58; H(H) 1.13 -0.18 -1.44; C -0.24 1.57 1.06; O(X) 1.82 0.50 -0.61; Si -0.54 -1.77 2.25; Si 1.35 1.76 2.07; O 2.47 0.58 1.76; Si 3.22 0.51 0.30; O 4.19 -0.74 -0.08", "rates": {"25 °C": {"log10_prefactor_per_s": 9.3, "log10_rate_once_there_per_s": -17.3, "log10_rate_at_1_bar_per_s": -18.6, "its_range_over_the_methods": [-20.1, -17.5], "free_energy_of_reaction_eV": 0.1}, "400 °C": {"log10_prefactor_per_s": 9.2, "log10_rate_once_there_per_s": -2.5, "log10_rate_at_1_bar_per_s": -4.5, "its_range_over_the_methods": [-5.1, -4.0], "free_energy_of_reaction_eV": 0.55}, "900 °C": {"log10_prefactor_per_s": 9.1, "log10_rate_once_there_per_s": 2.3, "log10_rate_at_1_bar_per_s": 0.4, "its_range_over_the_methods": [0.0, 0.7], "free_energy_of_reaction_eV": 1.14}}}}, {"cell": 1, "atoms_M_and_X": [19, 108], "chosen_for": "being typical", "outcome": "The path has one saddle. M and X stay bonded in the products.", "over_the_free_gas_and_the_bare_film_eV": {"before the top": {"r²SCAN+rVV10": -0.13, "r²SCAN": -0.04, "rev-vdW-DF2": -0.15, "PBE0-D3(BJ)": -0.16}, "top": {"r²SCAN+rVV10": 2.23, "r²SCAN": 2.31, "rev-vdW-DF2": 2.21, "PBE0-D3(BJ)": 2.14}, "products": {"r²SCAN+rVV10": 1.64, "r²SCAN": 1.72, "rev-vdW-DF2": 1.62, "PBE0-D3(BJ)": 1.49}}, "barrier_eV": {"r²SCAN+rVV10": 2.36, "r²SCAN": 2.35, "rev-vdW-DF2": 2.36, "PBE0-D3(BJ)": 2.3}, "r²SCAN+rVV10": {"zero-point_energies_to_add_eV": {"before the top": 0.03, "top": 0.12, "products": 0.26}, "top's_imaginary_wavenumber_with_the_rest_of_the_film_held_per_cm": 1069, "bare_film": {"M's_neighbours_Å": "O 1.61, O 1.61, O 1.63, O 1.64", "X's_neighbours_Å": "Si 1.61, Si 1.64", "angles_at_X_from_M_degrees": [121], "distances_Å": {"M–X": 1.61}, "Bader_charges": {"M": 3.25, "X": -1.62}, "gap_at_Γ_eV": {"r²SCAN+rVV10": 5.45, "PBE0-D3(BJ)": 7.16}}, "before the top": {"distances_Å": {"M–X": 1.61, "M–Y": 3.43, "Y–H": 0.75, "X–H": 3.18}, "Bader_charges": {"M": 3.25, "X": -1.62, "Y": 0.01, "H": 0.0}, "Y's_neighbours_Å": "H 0.75", "gap_at_Γ_eV": {"r²SCAN+rVV10": 5.47, "PBE0-D3(BJ)": 7.18}}, "top": {"distances_Å": {"M–X": 1.78, "M–Y": 1.66, "Y–H": 1.15, "X–H": 1.13}, "Bader_charges": {"M": 3.2, "X": -1.53, "Y": -0.58, "H": 0.54}, "gap_at_Γ_eV": {"r²SCAN+rVV10": 5.48, "PBE0-D3(BJ)": 7.19}}, "products": {"distances_Å": {"M–X": 1.91, "M–Y": 1.48, "Y–H": 2.12, "X–H": 0.98}, "Bader_charges": {"M": 3.14, "X": -1.51, "Y": -0.65, "H": 0.68}, "Y's_neighbours_Å": "Si 1.48", "gap_at_Γ_eV": {"r²SCAN+rVV10": 5.28, "PBE0-D3(BJ)": 7.04}}, "atoms_about_M_at_the_top_Å": "Si(M) 0.00 0.00 0.00; O 1.50 -0.49 0.43; O -1.28 -0.62 0.84; H(Y) -0.15 1.27 1.06; O -0.22 -0.84 -1.45; O(X) 0.50 1.44 -0.91; H(H) 0.28 1.80 0.14; Si 2.08 -1.28 1.70; Si 1.91 1.71 -1.75; O 2.70 0.37 -2.16; O -2.11 2.31 -1.94; O 2.75 2.66 -0.77; O 1.33 2.51 -3.02", "rates": {"25 °C": {"log10_prefactor_per_s": 9.4, "log10_rate_once_there_per_s": -30.5, "log10_rate_at_1_bar_per_s": -32.1, "its_range_over_the_methods": [-33.5, -30.7], "free_energy_of_reaction_eV": 2.2}, "400 °C": {"log10_prefactor_per_s": 9.4, "log10_rate_once_there_per_s": -8.3, "log10_rate_at_1_bar_per_s": -10.6, "its_range_over_the_methods": [-11.2, -10.0], "free_energy_of_reaction_eV": 2.68}, "900 °C": {"log10_prefactor_per_s": 9.2, "log10_rate_once_there_per_s": -0.9, "log10_rate_at_1_bar_per_s": -3.3, "its_range_over_the_methods": [-3.6, -2.9], "free_energy_of_reaction_eV": 3.33}}}}, {"cell": 1, "atoms_M_and_X": [24, 71], "chosen_for": "a low top", "outcome": "The path has one saddle. The products' lowest form is 0.13 eV under the path's own end.", "over_the_free_gas_and_the_bare_film_eV": {"before the top": {"r²SCAN+rVV10": -0.12, "r²SCAN": -0.04, "rev-vdW-DF2": -0.14, "PBE0-D3(BJ)": -0.14}, "top": {"r²SCAN+rVV10": 1.47, "r²SCAN": 1.56, "rev-vdW-DF2": 1.53, "PBE0-D3(BJ)": 1.4}, "products": {"r²SCAN+rVV10": -0.38, "r²SCAN": -0.31, "rev-vdW-DF2": -0.09, "PBE0-D3(BJ)": -0.61}}, "barrier_eV": {"r²SCAN+rVV10": 1.6, "r²SCAN": 1.6, "rev-vdW-DF2": 1.68, "PBE0-D3(BJ)": 1.55}, "r²SCAN+rVV10": {"zero-point_energies_to_add_eV": {"before the top": 0.03, "top": 0.1, "products": 0.27}, "top's_imaginary_wavenumber_with_the_rest_of_the_film_held_per_cm": 1140, "bare_film": {"M's_neighbours_Å": "O 1.64, O 1.65, O 1.70, C 1.94", "X's_neighbours_Å": "Si 1.68, Si 1.70", "angles_at_X_from_M_degrees": [125], "distances_Å": {"M–X": 1.7}, "Bader_charges": {"M": 3.09, "X": -1.61}, "gap_at_Γ_eV": {"r²SCAN+rVV10": 5.45, "PBE0-D3(BJ)": 7.16}}, "before the top": {"distances_Å": {"M–X": 1.7, "M–Y": 3.77, "Y–H": 0.75, "X–H": 2.96}, "Bader_charges": {"M": 3.09, "X": -1.62, "Y": 0.0, "H": 0.0}, "Y's_neighbours_Å": "H 0.75", "gap_at_Γ_eV": {"r²SCAN+rVV10": 5.48, "PBE0-D3(BJ)": 7.19}}, "top": {"distances_Å": {"M–X": 2.0, "M–Y": 1.73, "Y–H": 0.98, "X–H": 1.24}, "Bader_charges": {"M": 3.04, "X": -1.51, "Y": -0.5, "H": 0.46}, "gap_at_Γ_eV": {"r²SCAN+rVV10": 5.65, "PBE0-D3(BJ)": 7.37}}, "products": {"distances_Å": {"M–X": 3.07, "M–Y": 1.47, "Y–H": 2.46, "X–H": 0.97}, "Bader_charges": {"M": 3.0, "X": -1.47, "Y": -0.66, "H": 0.67}, "Y's_neighbours_Å": "Si 1.47", "gap_at_Γ_eV": {"r²SCAN+rVV10": 5.71, "PBE0-D3(BJ)": 7.44}}, "atoms_about_M_at_the_top_Å": "Si(M) 0.00 0.00 0.00; O 0.98 -1.28 -0.23; O -0.79 0.06 1.46; H(Y) -0.13 0.56 -1.63; H(H) -1.04 0.19 -1.55; C 1.21 1.48 0.32; O(X) -1.78 -0.45 -0.79; Si -1.85 1.22 1.97; Si 2.31 1.63 -1.20; O 2.71 0.08 -1.52; Si -3.19 -0.57 0.07; O -2.92 -1.83 1.05; C -3.47 1.03 1.03; O 1.72 2.30 -2.55; O -4.60 -0.90 -0.65", "rates": {"25 °C": {"log10_prefactor_per_s": 9.3, "log10_rate_once_there_per_s": -17.6, "log10_rate_at_1_bar_per_s": -18.9, "its_range_over_the_methods": [-20.4, -17.7], "free_energy_of_reaction_eV": 0.18}, "400 °C": {"log10_prefactor_per_s": 9.2, "log10_rate_once_there_per_s": -2.7, "log10_rate_at_1_bar_per_s": -4.6, "its_range_over_the_methods": [-5.3, -4.1], "free_energy_of_reaction_eV": 0.66}, "900 °C": {"log10_prefactor_per_s": 9.0, "log10_rate_once_there_per_s": 2.2, "log10_rate_at_1_bar_per_s": 0.2, "its_range_over_the_methods": [-0.1, 0.5], "free_energy_of_reaction_eV": 1.3}}}}, {"cell": 1, "atoms_M_and_X": [25, 83], "chosen_for": "being typical", "outcome": "The path has one saddle.", "over_the_free_gas_and_the_bare_film_eV": {"before the top": {"r²SCAN+rVV10": 0.06, "r²SCAN": 0.17, "rev-vdW-DF2": 0.12, "PBE0-D3(BJ)": 0.06}, "top": {"r²SCAN+rVV10": 2.61, "r²SCAN": 2.72, "rev-vdW-DF2": 2.56, "PBE0-D3(BJ)": 2.55}, "products": {"r²SCAN+rVV10": 1.65, "r²SCAN": 1.76, "rev-vdW-DF2": 1.59, "PBE0-D3(BJ)": 1.55}}, "barrier_eV": {"r²SCAN+rVV10": 2.55, "r²SCAN": 2.55, "rev-vdW-DF2": 2.44, "PBE0-D3(BJ)": 2.49}, "r²SCAN+rVV10": {"zero-point_energies_to_add_eV": {"before the top": 0.14, "top": 0.12, "products": 0.27}, "top's_imaginary_wavenumber_with_the_rest_of_the_film_held_per_cm": 1020, "bare_film": {"M's_neighbours_Å": "O 1.61, O 1.63, O 1.64, O 1.65", "X's_neighbours_Å": "Si 1.63, Si 1.63", "angles_at_X_from_M_degrees": [134], "distances_Å": {"M–X": 1.63}, "Bader_charges": {"M": 3.26, "X": -1.63}, "gap_at_Γ_eV": {"r²SCAN+rVV10": 5.45, "PBE0-D3(BJ)": 7.16}}, "before the top": {"distances_Å": {"M–X": 1.63, "M–Y": 2.96, "Y–H": 0.74, "X–H": 2.39}, "Bader_charges": {"M": 3.26, "X": -1.63, "Y": -0.03, "H": 0.03}, "Y's_neighbours_Å": "H 0.74", "gap_at_Γ_eV": {"r²SCAN+rVV10": 5.49, "PBE0-D3(BJ)": 7.19}}, "top": {"distances_Å": {"M–X": 1.8, "M–Y": 1.7, "Y–H": 1.21, "X–H": 1.09}, "Bader_charges": {"M": 3.2, "X": -1.56, "Y": -0.61, "H": 0.59}, "gap_at_Γ_eV": {"r²SCAN+rVV10": 5.07, "PBE0-D3(BJ)": 6.76}}, "products": {"distances_Å": {"M–X": 2.2, "M–Y": 1.47, "Y–H": 2.47, "X–H": 0.98}, "Bader_charges": {"M": 3.12, "X": -1.52, "Y": -0.66, "H": 0.69}, "Y's_neighbours_Å": "Si 1.47", "gap_at_Γ_eV": {"r²SCAN+rVV10": 5.53, "PBE0-D3(BJ)": 7.23}}, "atoms_about_M_at_the_top_Å": "Si(M) 0.00 0.00 0.00; O -1.58 0.04 -0.41; O 0.86 -0.63 -1.27; O 0.24 1.68 0.11; H(Y) -0.26 -1.57 0.61; O(X) 0.95 -0.18 1.52; H(H) 0.51 -1.18 1.45; Si -2.47 -1.12 -1.08; Si 1.27 0.75 2.86; O 3.06 -1.06 -0.07; O -1.59 -2.41 -1.57; O -0.16 1.26 3.46; C 1.95 2.44 2.30; O 1.83 -2.70 2.43; C 1.88 -0.41 4.17", "rates": {"25 °C": {"log10_prefactor_per_s": 12.8, "log10_rate_once_there_per_s": -30.3, "log10_rate_at_1_bar_per_s": -38.5, "its_range_over_the_methods": [-40.4, -37.5], "free_energy_of_reaction_eV": 2.22}, "400 °C": {"log10_prefactor_per_s": 12.5, "log10_rate_once_there_per_s": -6.6, "log10_rate_at_1_bar_per_s": -13.4, "its_range_over_the_methods": [-14.3, -13.0], "free_energy_of_reaction_eV": 2.7}, "900 °C": {"log10_prefactor_per_s": 12.3, "log10_rate_once_there_per_s": 1.4, "log10_rate_at_1_bar_per_s": -4.9, "its_range_over_the_methods": [-5.4, -4.6], "free_energy_of_reaction_eV": 3.36}}}}, {"cell": 2, "atoms_M_and_X": [17, 99], "chosen_for": "being typical", "outcome": "The path has one saddle. M and X stay bonded in the products.", "over_the_free_gas_and_the_bare_film_eV": {"before the top": {"r²SCAN+rVV10": 0.3, "r²SCAN": 0.4, "rev-vdW-DF2": 0.38, "PBE0-D3(BJ)": 0.26}, "top": {"r²SCAN+rVV10": 2.6, "r²SCAN": 2.7, "rev-vdW-DF2": 2.58, "PBE0-D3(BJ)": 2.56}, "products": {"r²SCAN+rVV10": 1.47, "r²SCAN": 1.56, "rev-vdW-DF2": 1.49, "PBE0-D3(BJ)": 1.35}}, "barrier_eV": {"r²SCAN+rVV10": 2.31, "r²SCAN": 2.3, "rev-vdW-DF2": 2.2, "PBE0-D3(BJ)": 2.29}, "r²SCAN+rVV10": {"zero-point_energies_to_add_eV": {"before the top": 0.15, "top": 0.13, "products": 0.26}, "top's_imaginary_wavenumber_with_the_rest_of_the_film_held_per_cm": 1024, "bare_film": {"M's_neighbours_Å": "O 1.60, O 1.61, O 1.62, O 1.63", "X's_neighbours_Å": "Si 1.61, Si 1.61", "angles_at_X_from_M_degrees": [129], "distances_Å": {"M–X": 1.61}, "Bader_charges": {"M": 3.27, "X": -1.63}, "gap_at_Γ_eV": {"r²SCAN+rVV10": 5.29, "PBE0-D3(BJ)": 6.84}}, "before the top": {"distances_Å": {"M–X": 1.61, "M–Y": 4.07, "Y–H": 0.74, "X–H": 3.53}, "Bader_charges": {"M": 3.27, "X": -1.63, "Y": 0.0, "H": 0.0}, "Y's_neighbours_Å": "H 0.74", "gap_at_Γ_eV": {"r²SCAN+rVV10": 5.28, "PBE0-D3(BJ)": 6.83}}, "top": {"distances_Å": {"M–X": 1.83, "M–Y": 1.66, "Y–H": 1.12, "X–H": 1.13}, "Bader_charges": {"M": 3.21, "X": -1.52, "Y": -0.59, "H": 0.54}, "gap_at_Γ_eV": {"r²SCAN+rVV10": 5.29, "PBE0-D3(BJ)": 6.85}}, "products": {"distances_Å": {"M–X": 2.02, "M–Y": 1.47, "Y–H": 3.12, "X–H": 0.99}, "Bader_charges": {"M": 3.15, "X": -1.52, "Y": -0.66, "H": 0.69}, "Y's_neighbours_Å": "Si 1.47", "gap_at_Γ_eV": {"r²SCAN+rVV10": 5.27, "PBE0-D3(BJ)": 6.82}}, "atoms_about_M_at_the_top_Å": "Si(M) 0.00 0.00 0.00; O 1.29 0.02 0.97; O -1.09 -1.09 0.60; O -0.95 1.35 0.18; H(Y) 0.64 0.79 -1.31; O(X) 0.61 -1.28 -1.16; H(H) 0.81 -0.27 -1.63; Si -0.63 2.92 0.06; Si -0.26 -2.42 -1.94; O 0.97 3.22 0.01; O -1.59 -2.87 -1.15; O 2.75 -2.34 0.32; O -0.58 -1.67 -3.33; O 3.47 -0.46 -1.55; O 2.45 1.34 -3.20; O 0.69 -3.68 -2.14", "rates": {"25 °C": {"log10_prefactor_per_s": 13.0, "log10_rate_once_there_per_s": -26.0, "log10_rate_at_1_bar_per_s": -38.6, "its_range_over_the_methods": [-40.2, -37.8], "free_energy_of_reaction_eV": 2.03}, "400 °C": {"log10_prefactor_per_s": 12.7, "log10_rate_once_there_per_s": -4.6, "log10_rate_at_1_bar_per_s": -13.5, "its_range_over_the_methods": [-14.2, -13.1], "free_energy_of_reaction_eV": 2.53}, "900 °C": {"log10_prefactor_per_s": 12.4, "log10_rate_once_there_per_s": 2.5, "log10_rate_at_1_bar_per_s": -4.9, "its_range_over_the_methods": [-5.3, -4.7], "free_energy_of_reaction_eV": 3.2}}}}, {"cell": 3, "atoms_M_and_X": [2, 91], "chosen_for": "a low top", "outcome": "The path has one saddle.", "over_the_free_gas_and_the_bare_film_eV": {"before the top": {"r²SCAN+rVV10": -0.1, "r²SCAN": -0.03, "rev-vdW-DF2": -0.12, "PBE0-D3(BJ)": -0.13}, "top": {"r²SCAN+rVV10": 1.5, "r²SCAN": 1.56, "rev-vdW-DF2": 1.56, "PBE0-D3(BJ)": 1.43}, "products": {"r²SCAN+rVV10": 0.01, "r²SCAN": 0.07, "rev-vdW-DF2": 0.2, "PBE0-D3(BJ)": -0.18}}, "barrier_eV": {"r²SCAN+rVV10": 1.59, "r²SCAN": 1.6, "rev-vdW-DF2": 1.68, "PBE0-D3(BJ)": 1.56}, "r²SCAN+rVV10": {"zero-point_energies_to_add_eV": {"before the top": 0.03, "top": 0.12, "products": 0.26}, "top's_imaginary_wavenumber_with_the_rest_of_the_film_held_per_cm": 920, "bare_film": {"M's_neighbours_Å": "O 1.62, O 1.64, O 1.67, O 1.67", "X's_neighbours_Å": "Si 1.67, Si 1.67", "angles_at_X_from_M_degrees": [158], "distances_Å": {"M–X": 1.67}, "Bader_charges": {"M": 3.26, "X": -1.63}, "gap_at_Γ_eV": {"r²SCAN+rVV10": 5.06, "PBE0-D3(BJ)": 6.71}}, "before the top": {"distances_Å": {"M–X": 1.67, "M–Y": 3.58, "Y–H": 0.75, "X–H": 3.32}, "Bader_charges": {"M": 3.26, "X": -1.63, "Y": -0.01, "H": 0.02}, "Y's_neighbours_Å": "H 0.75", "gap_at_Γ_eV": {"r²SCAN+rVV10": 5.06, "PBE0-D3(BJ)": 6.72}}, "top": {"distances_Å": {"M–X": 2.04, "M–Y": 1.69, "Y–H": 0.92, "X–H": 1.33}, "Bader_charges": {"M": 3.21, "X": -1.52, "Y": -0.43, "H": 0.38}, "gap_at_Γ_eV": {"r²SCAN+rVV10": 5.09, "PBE0-D3(BJ)": 6.78}}, "products": {"distances_Å": {"M–X": 2.79, "M–Y": 1.47, "Y–H": 1.66, "X–H": 0.97}, "Bader_charges": {"M": 3.13, "X": -1.47, "Y": -0.66, "H": 0.65}, "Y's_neighbours_Å": "Si 1.47", "gap_at_Γ_eV": {"r²SCAN+rVV10": 5.12, "PBE0-D3(BJ)": 6.83}}, "atoms_about_M_at_the_top_Å": "Si(M) 0.00 0.00 0.00; O 0.01 -1.02 1.26; O -1.47 0.17 -0.67; O 1.02 -0.84 -1.03; H(Y) 0.86 1.32 -0.62; H(H) 0.53 1.71 0.15; O(X) -0.16 1.58 1.29; O -1.69 2.74 -0.85; Si -0.67 2.81 2.24; O 0.25 4.16 2.02; C -0.45 2.36 4.07", "rates": {"25 °C": {"log10_prefactor_per_s": 9.1, "log10_rate_once_there_per_s": -17.9, "log10_rate_at_1_bar_per_s": -19.6, "its_range_over_the_methods": [-20.8, -18.5], "free_energy_of_reaction_eV": 0.57}, "400 °C": {"log10_prefactor_per_s": 9.2, "log10_rate_once_there_per_s": -2.8, "log10_rate_at_1_bar_per_s": -4.9, "its_range_over_the_methods": [-5.5, -4.4], "free_energy_of_reaction_eV": 1.03}, "900 °C": {"log10_prefactor_per_s": 9.0, "log10_rate_once_there_per_s": 2.2, "log10_rate_at_1_bar_per_s": 0.1, "its_range_over_the_methods": [-0.2, 0.4], "free_energy_of_reaction_eV": 1.65}}}}], "run_times": ["r²SCAN+rVV10 relaxation of the film alone, in VASP, 3 runs (116 atoms): 166 to 203 s each on 16 vCPUs (Intel Xeon).", "a search for the reaction's paths with the learned potential PET-MAD and D3(BJ), 3 runs (118 atoms): 4,501 to 5,182 s each on 8 vCPUs (AMD EPYC).", "r²SCAN+rVV10 search for the saddle and its two sides, in VASP, with the learned potential PET-MAD choosing the steps, 6 runs (118 atoms): 1,379 to 2,795 s each on 16 vCPUs (AMD EPYC).", "r²SCAN+rVV10 relaxation of the products, in VASP, with the learned potential PET-MAD choosing the steps, 6 runs (118 atoms): 179 to 1,155 s each on 16 vCPUs (AMD EPYC).", "single points in r²SCAN+rVV10, then rev-vdW-DF2, then r²SCAN, then PBE0-D3(BJ), in VASP, 22 runs (2 to 118 atoms): 162 to 2,057 s each on 16 vCPUs (AMD EPYC, Intel Xeon).", "r²SCAN+rVV10 vibrations of the reacting atoms, by finite differences, in VASP, 24 runs (116 to 118 atoms): 592 to 1,899 s each on 16 vCPUs (AMD EPYC, Intel Xeon).", "r²SCAN+rVV10 single points with no spin, opposed spins and as a triplet, in VASP, 12 runs (118 atoms): 498 to 1,299 s each on 16 vCPUs (AMD EPYC, Intel Xeon).", "r²SCAN+rVV10 relaxation of the film once the gas is taken out, in VASP, with the learned potential PET-MAD choosing the steps, 6 runs (116 atoms): 156 to 368 s each on 16 vCPUs (AMD EPYC, Intel Xeon).", "r²SCAN+rVV10 relaxation and vibrations of the free gas, in VASP (2 atoms): 198 s on 16 vCPUs (AMD EPYC)."]}